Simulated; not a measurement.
{"formula": "Mg6Ga5Bi", "space_group": "Cmmm", "property": "plasma frequency and Fermi velocity", "method": {"name": "r²SCAN", "program": "The DFT code and BoltzTraP2 26.3.1", "known_error": "In our tests on 28 metals, its plasma frequencies missed the measured ones by 13% in the median and were mostly too high, most of all in the magnets Fe and FeSn, at 1.7 and 2.6 times the measured."}, "notes": ["BoltzTraP2 interpolated the bands from 7110 irreducible k-points. The sums over the Fermi surface are at 300 K, without spin–orbit coupling. The plasma frequency is Drude's, unscreened. All electrons are taken to have one mean free path λ, which isn't calculated. Correlations that make electrons heavier are left out."], "values": {"plasma_frequency_eV": 8.08, "rms_fermi_velocity_1e5_m_per_s": 11.8, "resistivity_times_mean_free_path_1e-16_ohm_m2": 9.37, "lowest_plasma_frequency_eV": 7.09, "highest_plasma_frequency_eV": 8.64, "resistivity_times_mean_free_path_along_best_axis_1e-16_ohm_m2": 8.53, "resistivity_times_mean_free_path_along_worst_axis_1e-16_ohm_m2": 11.3}, "structure": {"cell": {"a": 4.38, "b": 13.267, "c": 8.23}, "sites": [["Mg", "4k", 0, 0, 0.2303], ["Mg", "8n", 0, 0.3303, 0.2337], ["Ga", "2b", 0.5, 0, 0], ["Ga", "4i", 0, 0.1651, 0], ["Ga", "4j", 0, 0.1838, 0.5], ["Bi", "2c", 0.5, 0, 0.5]], "relaxed_in": "r²SCAN", "starting_structure": "a calculated one from the Alexandria database"}, "ground_state": {"method": "r²SCAN", "program": "dft", "energy_above_hull_meV_per_atom": 102, "magnetic_order": "none"}, "notes_on_the_results": {"notes": ["The plasma frequency is 8.64 eV along b, 8.42 along a and 7.09 along c, with a root mean square of 8.08. On their own k-mesh, these sums have 0.36 states per eV and atom at the Fermi level.", "The resistivity times λ is 8.53 × 10⁻¹⁶ Ω m² along b, 8.74 along a and 11.3 along c, with a harmonic mean of 9.37."]}, "run_times": {"this_property": ["r²SCAN single point with band energies, 15 runs (12 atoms, 225 k-points): from 9 s (bands at 68 k-points) to 60 s (bands at 1,778 k-points) on 16 vCPUs (AMD EPYC), summing to 7.1 min.", "BoltzTraP2, band interpolation and Boltzmann transport, 5 runs (12 atoms, 7 bands): from 11 s (168 irreducible k-points) to 57 s (2,568 irreducible k-points) on 4 vCPUs (AMD EPYC), summing to 2.2 min.", "BoltzTraP2, band interpolation and Boltzmann transport (12 atoms, 7 bands, 7,110 irreducible k-points): 4.0 min on 32 vCPUs (AMD EPYC).", "Together these used 4.1 vCPU-hours."]}}